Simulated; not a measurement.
{"formula": "LaCdSnH", "space_group": "P4/nmm", "property": "Mössbauer parameters", "of": {"nucleus": "119Sn"}, "method": {"name": "r²SCAN", "program": "dft", "known_error": "In our tests its isomer shifts missed 27 measured ones by 0.12 mm/s on average, and its splittings were typically a quarter off, and too large for tin(II)."}, "notes": ["The parameters are for atoms at rest. Velocities are for the γ ray of 23.87 keV. The splitting has the sign of eQVzz, for the excited level's tabulated quadrupole moment Q of −132 mb (Stone, IAEA, INDC(NDS)-0833, 2021).", "The isomer shift is against CaSnO₃ or SnO₂, from the density at the nucleus by a straight line that is fitted to the measured shifts of 27 sites. How well it ranks similar crystals hasn't been tested.", "Spin–orbit coupling is left out, which can move the gradients at and beside Sn. In our tests it moved some heavy elements' by next to nothing, and Bi's in Bi₂Se₃ by over half."], "values": {"sites": {"Sn": {"isomer_shift_mm_per_s": 1.94, "quadrupole_splitting_mm_per_s": -0.57, "Vzz_1e21_V_per_m2": 6.88, "asymmetry": 0, "Vzz_axis": "along c"}}}, "structure": {"origin_choice": 2, "cell": {"a": 4.502, "c": 8.364}, "sites": [["La", "2c", 0.25, 0.25, 0.361], ["Cd", "2a", 0.75, 0.25, 0], ["Sn", "2c", 0.25, 0.25, 0.7745], ["H", "2b", 0.75, 0.25, 0.5]], "relaxed_in": "r²SCAN", "starting_structure": "a guess, made by putting other elements into another crystal's structure, and relaxing or resizing it with learned potentials"}, "ground_state": {"method": "r²SCAN", "program": "dft", "energy_above_hull_meV_per_atom": 0, "magnetic_order": "none"}, "notes_on_the_results": {"notes": ["By Löwdin's projections, Sn's valence shell holds 1.50 s and 3.53 p electrons, of which the p orbital along the axis of Vzz holds 1.16 electrons, and the two across it 1.18 each on average. These counts move charge from anions to cations, so they compare only between sites with like neighbours, and to about 0.03 electron. In our tests an imbalance of under 0.2 electron followed the gradient poorly. In a few test crystals an s electron was worth about +3.6 mm/s of shift, and a p electron −0.4."]}, "run_times": {"this_property": ["r²SCAN single point with electric field gradients (8 atoms, 2,268 k-points): 15 s on 16 vCPUs (Intel Xeon).", "r²SCAN single point with electric field gradients (8 atoms, 1,152 k-points): 27 s on 4 vCPUs (Intel Xeon).", "r²SCAN single point (8 atoms, 512 k-points): 18 s on 4 vCPUs (Intel Xeon).", "Together these used 7.0 vCPU-minutes."]}}